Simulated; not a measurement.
{"step": "MoOCl3* → MoCl3* + O*", "face": "Mo(111)", "about": "Part of a network of reactions for the thermal atomic layer deposition of Mo on itself. The slab was cut from the crystal at rev-vdW-DF2's lattice (a = 3.149 Å), and is 9.7 Å thick, with its lowest 50% of atoms held. In rev-vdW-DF2 its surface energy is 8% above that of the lowest face that was tried, (110). In rev-vdW-DF2's tests of this slab with Cl, CO and an adatom, a finer k-mesh than the energies' moved an energy of adsorption by up to 0.03 eV (1.5%), a wider cell (where the site was the same) by 0.010 eV (0.6%), and more held layers by 0.06 eV (3.7%), where the percentages are of those energies' mean size.", "method": "Plane-wave PAW DFT in our DFT code. rev-vdW-DF2 made the structures and vibrations, from starts that learned potentials proposed, and r²SCAN+rVV10, optB88-vdW and RPBE are single points on those structures. optB88-vdW is close kin to rev-vdW-DF2, so their agreement shows little, and RPBE has no dispersion, so it binds large fragments too weakly. A star marks what is adsorbed. Each fragment is alone in its cell on a clean face, where a film that grows is crowded and rough. Energies are electronic, with no zero-point energy unless they say so. The slab is Mo84, with its lowest 42 atoms held, in a cell of 1.20 nm² by 25 Å, with a dipole correction. Its k-mesh is 2×2 shifted for structures and 3×3 shifted for energies, which are extrapolated from a Gaussian smearing of 0.2 eV. Each energy had a search for lower electronic states. rev-vdW-DF2's also tested for a magnet, and the other methods have spin only where it found one. Reactants and products are each at their lowest found, and apart, from runs that aren't among those timed here. For a metal complex that any cycle doses, a whole silane, H2, O2, O3 and N2O, that is only among the forms in which it lands from the gas.", "search": "The learned potential PET-MAD began 36 scans and 80 guesses with the bonds half made, and refined the lowest.", "known_errors": ["Against 9 binding energies of H, O and small molecules on Ru, Rh and Ir, derived from measurements, the mean absolute error was 0.33 eV (29% of the mean size) in rev-vdW-DF2, 0.49 (43%) in r²SCAN+rVV10, 0.33 (29%) in optB88-vdW and 0.29 (25%) in RPBE. In rev-vdW-DF2, all of them were too strong. RPBE's error is mostly that of NH₃ and two alkanes, which it binds too weakly or not at all. In rev-vdW-DF2, 7 differences between them of over 0.2 eV (0.61 on average) were 25% off, and 100% had the right sign. So rev-vdW-DF2 missed our pass mark (0.2 eV and 25%, with differences under 50% off and 85% right in sign). Trends between faces are barely tested. No measured case had a halogen, a precursor or a large ligand, or was on Mo or a compound.", "In all 26 whole reactions that were checked against tabulated enthalpies (of metal halides, carbonyls and RuO₄), all four methods put the way from the gaseous precursor to the film too far uphill, by a mean 1.6 to 1.9 eV a molecule (47% to 57% of the mean size). Their spread doesn't show this error, and how it's shared among the steps is unknown.", "A random 162 steps were searched again on PET-MAD alone, about three times as hard and from another seed. In rev-vdW-DF2 its top was over 0.1 eV lower (about 14% of a typical barrier) in 24, and that much higher in 11. Only 10 of the lower ones were converged saddles that lead to the products, and those were at most 0.5 eV lower.", "As a test of the program alone, VASP made r²SCAN+rVV10 single points on the same structures for 1099 steps of smaller fragments without spin. Its barriers differed from our DFT code's by a mean 0.004 eV (0.6% of their mean size), and by at most 0.03."], "outcome": "Its barrier is unknown, which doesn't show that the step is slow. The search with the potential found no path from these reactants to these products.", "notes": ["MoOCl3* has no energy, as it relaxed to MoOCl* + 2 Cl*."], "run_times": ["a search for a fragment's poses with the learned potential PET-MAD (89 atoms): 1,454 s on 16 vCPUs (Intel Xeon).", "a search for a step's saddles with the learned potential PET-MAD (89 atoms): 2,534 s on 16 vCPUs (Intel Xeon)."]}